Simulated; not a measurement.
{"formula": "Zn4Se3S", "space_group": "R3m", "property": "point defect", "of": {"defect": "N on S's site"}, "method": {"name": "HSE06 supercell at one k-point, with the atoms held where r²SCAN left them after a search in PBEsol, and corrected for its size", "program": "VASP 6.6.1, with our DFT code for the band gap and the permittivities, and pydefect 0.10.1 for the correction", "known_error": "Only two deep acceptors' levels were checked, which were 0.06 and 0.13 eV deeper than measured."}, "notes": ["Charges from +1 to −1 were calculated, in a supercell of 56 atoms whose images lie 10.5 Å apart. There, at one mean-value k-point, away from Γ, VASP relaxed ten defect structures with PBEsol, and then, with r²SCAN, the best at each charge that the defect held. A relaxation stops, often at its first step in the second functional, once it is predicted to gain under 4 meV more in the first or 8 meV in the second, and that gain is counted. One that runs out of steps may have up to 50 meV left. The size correction (after Kumagai and Oba) uses a static permittivity of 9.2 to 9.3 by axis.", "Only the nearest neighbours are listed, so longer bonds may be left out.", "The remaining notes are on the crystal's structure and ground state.", "The gap in r²SCAN is typically 20 to 30% too narrow, by our tests."], "caution": "Some of these results are doubtful; see the notes after them.", "values": {"host_band_gap_eV": 2.47, "stable_charges": [0, -1], "transition_levels": [{"charges": "0/-1", "above_valence_band_eV": 0.11, "below_conduction_band_eV": 2.36, "kind": "shallow acceptor"}]}, "structure": {"cell": {"a": 3.957, "c": 38.791}, "sites": [["Zn", "3a", 0, 0, 0], ["Zn", "3a", 0, 0, 0.2482], ["Zn", "3a", 0, 0, 0.4966], ["Zn", "3a", 0, 0, 0.7448], ["Se", "3a", 0, 0, 0.3114], ["Se", "3a", 0, 0, 0.5598], ["Se", "3a", 0, 0, 0.8081], ["S", "3a", 0, 0, 0.0602]], "relaxed_in": "r²SCAN", "starting_structure": "a calculated one from the Alexandria database"}, "ground_state": {"method": "r²SCAN", "program": "our DFT code", "energy_above_hull_meV_per_atom": 9, "magnetic_order": "none"}, "notes_on_the_results": {"notes": ["VASP then ran HSE06 on three of the defect's structures and on the perfect cell, with the atoms held. Those are the states that were stable in r²SCAN or might become so, and the hybrid hasn't tested any other charge. The valence-band top is the perfect cell's highest level, moved by r²SCAN's step from its k-point to the true top, and the gap of 2.5 eV is HSE06's by our DFT code.", "As the Fermi level rises through the gap, the defect's charge goes from 0 to −1. (0/−1) is shallow: no deeper state of its hole was found, and a hydrogen-like model with a calculated band mass of 0.67 free-electron masses binds it by roughly 0.11 eV. No positive state was found to be stable in the gap (though +1 misses by only 0.03 eV).", "Counting from the valence-band top, the study from r²SCAN's energies, in the same gap, has (0/−1) shallow, about 0.11 eV from the valence-band top by a hydrogen-like model.", "At a charge of −1, it has 4 Zn at 1.98 Å, where S had 4 Zn at 2.33 to 2.39 Å.", "In HSE06 some of the charge is in a band at a charge of 0, so that state is left out.", "These further numbers aren't settled. A state at a charge of 0 isn't counted, since some of the charge is in a band. If it is counted, then by HSE06's own states, at +1, 0 and −1, (0/−1) lies 0.09 eV above the valence-band top. The energy of so spread a hole depends on the cell. At its one k-point, the perfect crystal's highest filled level lies 0.20 eV below the valence-band top, and the hole gains up to 0.11 eV by exchange with itself.", "A shallow level's depth isn't the hybrid's own, since the model takes its mass and permittivity from the study in r²SCAN. HSE06 often makes so wide a gap too narrow, by a few tenths of an eV or, in the widest, by over 2 eV, so levels may lie further from one edge or both than is given, and one just inside the true gap may be missed."]}, "run_times": {"this_property": ["Our DFT code, r²SCAN single point (8 atoms, 64 k-points): 6 s on 4 vCPUs (Intel Xeon Platinum 8488C).", "Our DFT code, HSE06 single point (8 atoms, 64 k-points): 29 s on 16 vCPUs (AMD EPYC).", "Our DFT code, r²SCAN single point with band energies (8 atoms, 121 k-points, bands at 4 k-points): 11 s on 4 vCPUs (Intel Xeon Platinum 8488C).", "Our DFT code, r²SCAN DFPT Γ-point phonons, permittivity and Born charges with their ground state (8 atoms, 100 k-points, further k-points of its own for the field's response): 3.2 min on 4 vCPUs (AMD EPYC 7R32).", "pydefect, finite-size charge corrections, 11 runs: 2 to 3 s each on 4 vCPUs (AMD EPYC), summing to 26 s.", "Its runs, timed or not, include those on the perfect crystal, and the semilocal search for the defect's structures."]}}